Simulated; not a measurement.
{"formula": "Bi2NiMnO6", "space_group": "P2_1/c", "property": "surface energy and band edges", "of": {"face": "(0 0 1)", "termination": "BiO, with O at 1.50 Å beneath it as cut"}, "method": {"name": "r²SCAN+U (U = 2.4 eV on Ni and 1.7 eV on Mn) on a slab, with HSE06 for the band edges that are marked so", "program": "dft", "known_error": "Magnets with a gap are untested, and on ten faces of other crystals ionisation energies were on average 0.8 eV too low in r²SCAN and 0.4 eV off in HSE06, and up to 1.7 and 1.1 too low. No slab in those tests had a U."}, "notes": ["The slab was started in the crystal's magnetic order, and no other was tried at the face.", "The band edges are the crystal's own, and leave out the face's states in the gap.", "The moments are sizes, for each element's outermost atoms, however deep those lie. Each is within a sphere whose radius is about 0.4 of its atom's shortest bond, so a change in that bond at the face changes the value by that alone.", "The cut parts a slightly buckled plane of atoms, and a face that ends in the whole plane can have very different values.", "With a U, the d or f electrons at a face may have several states, and no other was sought.", "The slab is bare and stoichiometric. A learned potential (PET-OMat) chose its cut and starting positions, from which r²SCAN+U relaxed it, with its middle held. A reconstruction may have been missed.", "The remaining notes are on the crystal's structure and ground state.", "In our tests on oxides, the gap in r²SCAN with a U missed measured ones by 0.5 eV on average, and was about as often too wide as too narrow.", "r²SCAN+U can choose the wrong magnetic order, or give one to a crystal that really has none."], "caution": "Some of these results are doubtful; see the notes after them.", "structure": {"cell": {"a": 5.359, "b": 5.624, "c": 9.371, "beta": 124.77}, "sites": [["Bi", "4e", 0.235, 0.0554, 0.7425], ["Ni", "2a", 0, 0, 0], ["Mn", "2d", 0.5, 0, 0.5], ["O", "4e", 0.1702, 0.1888, 0.4662], ["O", "4e", 0.2586, 0.7198, 0.4525], ["O", "4e", 0.3442, 0.0291, 0.2589]], "relaxed_in": "r²SCAN+U (U = 2.4 eV on Ni and 1.7 eV on Mn)", "starting_structure": "a calculated one from the Materials Project", "slab": {"atoms": 60, "thickness_A": 23.1, "surface_cell": {"a": 5.36, "b": 5.62, "gamma": 90.0}}}, "values": {"surface_energy_J_per_m2": 1.16, "ionisation_energy_eV": 5.05, "electron_affinity_eV": 3.95, "ionisation_energy_hse06_eV": 5.46, "electron_affinity_hse06_eV": 3.53, "gap_at_face_eV": 0.84, "empty_surface_states_below_conduction_bottom_eV": 0.26, "tensile_surface_stress_averaged_over_directions_N_per_m": 2.0, "outer_atoms_move_out_from_slab_middle_A": {"O": -0.08, "Bi": -0.19}, "moment_within_spheres_of_topmost_atoms_μB": {"Ni": 1.63, "Mn": 2.64}, "their_moment_within_spheres_in_the_crystal_μB": {"Ni": 1.66, "Mn": 2.73}}, "ground_state": {"method": "r²SCAN+U", "program": "dft", "energy_above_hull_meV_per_atom": 19, "magnetic_order": "ferromagnetic"}, "notes_on_the_results": {"notes": ["The cut breaks 13.3 Bi–O (2.39 to 2.45 Å) and 6.6 Ni–O (2.05 Å) bonds per nm², besides 13.3 Bi–O (2.72 to 2.75 Å) contacts, for the two new faces together.", "The values leave out spin–orbit coupling, which takes the crystal's gap from 1.10 to 1.01 eV, and can move both band edges.", "Another cut of this face, which the learned potential puts about as low or lower, wasn't calculated to the end or failed a check."]}, "run_times": {"this_property": ["The learned potential PET-OMat, first guess at the structure, which DFT may not use (20 atoms): 7 s on 4 vCPUs (AMD EPYC).", "The learned potential PET-OMat, screening and relaxations of candidate slabs, 4 runs (at most 96 atoms): from 1.7 min (1 face) to 7.4 min (14 faces) on 16 vCPUs (AMD EPYC), summing to 14 min.", "r²SCAN+U relaxation in a fixed cell, 8 runs (spin-polarised, cell with vacuum): from 44 s (40 atoms, 9 k-points, 7 steps) to 2.2 min (60 atoms, 15 k-points, 6 steps) on 16 vCPUs (AMD EPYC), summing to 10 min.", "r²SCAN+U single point, 22 runs (spin-polarised): from 8 s (20 atoms, 60 k-points) to 9.7 min (60 atoms, 110 k-points, cell with vacuum) on 16 vCPUs (AMD EPYC), summing to 31 min.", "r²SCAN+U single point (120 atoms, 55 k-points, spin-polarised, cell with vacuum): 16 min on 32 vCPUs (AMD EPYC).", "r²SCAN+U single point with band energies, 4 runs (60 atoms, spin-polarised, cell with vacuum): from 2.5 min (16 k-points, bands at 28 k-points) to 3.9 min (24 k-points, bands at 29 k-points) on 16 vCPUs (AMD EPYC), summing to 12 min.", "r²SCAN+U single point with band energies (20 atoms, 36 k-points, bands at 1 k-point, spin-polarised): 21 s on 4 vCPUs (AMD EPYC).", "HSE06 single point with band energies (20 atoms, 36 k-points, bands at 5 k-points, spin-polarised): 60 s on 16 vCPUs (AMD EPYC).", "HSE06 single point, 4 runs (40 atoms, spin-polarised, cell with vacuum): from 2.8 min (6 k-points) to 4.0 min (9 k-points) on 16 vCPUs (AMD EPYC), summing to 14 min.", "Together these used 30 vCPU-hours.", "These runs were for 6 cuts of its faces together."]}}